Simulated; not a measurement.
{"series": "Guests put into the same voids of amorphous Ti₃₇Al₂₇C₃₆, in which only the guest changes", "guest": "Pt", "host": "amorphous Ti₃₇Al₂₇C₃₆", "what": "One extra Pt atom, put in turn into each cell's roomiest void and the roomiest that lies 4.5 Å or more from that, and the lowest way that was found out of the place in which it comes to rest. That can be the site of a host atom, which it has pushed away. These are single hops, often uphill or with neighbours moving too, and not a path across the film.", "method": "Plane-wave PAW DFT in our DFT code, in neutral cells at the host's own lattice, with a Gaussian smearing of 0.1 eV and no vibrational terms. r²SCAN relaxed the atoms to about 0.025 eV/Å, and ran climbing-image elastic bands to 0.06, at the one k-point (¼, ¼, ¼) and without the program's default test that a top has only one unstable direction. Its energies are single points with a search for lower electronic states, on a shifted 2×2×2 mesh, with a smooth cutoff centred on 570 eV, and are extrapolated to no smearing. PBEsol and RPBE have the same structures, scaled to the host's volume in that functional, with no relaxation or search of their own, so a very low barrier can come out negative. They start from r²SCAN's state, or for a foreign guest from V to Ni afresh, with a moment on it.", "search": "The learned potential PET-MAD-S 1.6 let the guest fall, up to six times, to any lower state that it found within 2 Å or behind a barrier under 0.3 eV. It then pulled it in up to 16 directions until it rested in a well 2 Å or more away, and relaxed up to six of those paths. r²SCAN ran up to four of the lowest. From r²SCAN's start, another learned potential then made bands to up to 32 points around the guest, and r²SCAN ran up to three of the lowest. Where r²SCAN met a lower start, both searches proposed again from there, for up to six rounds in all. r²SCAN's lowest band from the last start that moves the guest 1.8 Å or more is given, with any that ends in a well preferred.", "definitions": "The solution energy is the cell's with the guest, less the host's and that of an atom of the guest's element. Where the host relaxed to a lower state once the guest was taken out, that state is the reference (host_settled_by_eV). The barrier is the path's top over its start, and the top over the element is the sum of those two. Any settling of the glass along the path counts in its top and end. Where the guest's resting place includes the chief moves of a still lower state, which the same cell reached once a guest was taken out in another run, that one is the reference (host_settled_in_another_run_by_eV). An element's reference is its crystal, relaxed in each functional: face-centred cubic Pt. A rate is (kT/h) exp(−barrier/kT), with that prefactor assumed, for a guest that is already at the start. It ignores the hop back, and so is no rate of diffusion. Neighbours lie within 0.45 Å of the sum of the two covalent radii. Charges and volumes are Bader's, and are null where the program warned of unstable basins at or beside the guest, and for Be, whose charges proved erratic. Moments are Hirshfeld's, and in a host that is otherwise no magnet a small one on the cell alone may be an artefact. atoms_near lists those within 3.6 Å of the guest, by their x, y and z from it in Å. band is at the one k-point, and gives each image's distance of the guest from its start in Å, and its energy in eV. Of the other bands, an unfinished one was usually stopped as too high, so its top is no saddle, and one to no well ends under 0.05 eV below its top. band's_warnings are the program's own codes. estimated_change_at_a_relaxed_volume_eV comes from the pressures and the bulk modulus, and isn't included in any value.", "lab_check": "This missed its check. It rests on three loose measurements of Cu's activation energy, with a mark of 25% on average. The last probably includes the energy of solution, and our mean top over the element is 58% under it. We found no value that we could use for amorphous Ta–N, Ta–Si–N, Ti–Si–N, W–N or a carbide. In 32 scored cases in metallic glasses the same barrier was on average 53% off, and too low in all. So these single hops' barriers and rates shouldn't be taken for those of long-range diffusion. No solution energy was checked.", "known_errors": "Sites differ, so in nitrides and carbides a case's mean solution energy has a standard error of about 0.24 eV (34% of its typical size), and its mean barrier one of 0.23 eV (18%). In other hosts those are 0.16 eV (26%) and 0.18 eV (16%). A missed path leaves a barrier too high, and a missed site leaves a solution energy too high and usually its barrier too low. A settling of the glass that no run exposed counts as binding, and leaves a solution energy too low. The later rounds of the search lowered the first round's top by over 0.1 eV in 161 of 791 voids. In 5% of hops the motion across the top is chiefly the host's, so the barrier of the guest's own step may differ. In 15 cases, a search twice as hard from another seed moved 90 solution energies by a mean of 0.24 eV (31% of their mean size): 22 down and 14 up by over 0.1 eV, and at worst by 2.0. It moved 88 barriers by a mean of 0.29 eV (22% of their mean size): 22 down and 24 up by over 0.1 eV, and at worst by 2.5. It moved those 15 cases' mean barriers by a mean of 0.16 eV (12% of their mean size). Going from the one k-point to the mesh moved 1309 barriers of voids and vacancies by a mean of 0.05 eV (5% of their mean size), and a 3×3×3 mesh then moved 16 voids' barriers by a mean of 0.02 eV (1% of their mean size). VASP's r²SCAN, on the same structures, differed from 23 barriers by a mean of 0.005 eV (0.5% of their mean size). The test of a top's order left 13 voids' barriers unchanged, 12 of them in metallic glasses. Three more, in trial cells of nitrides, gave no comparison, as the repeat found a lower start. No larger cell was tried.", "the_host": {"cells": "3 periodic cells with no surface, chosen from four or five for a low energy and no strong Bragg peak, though so small a cell can be partly ordered or demixed. Learned potentials quenched them from the melt (NEP89, under 1 GPa, at about 8 and 10 K/ps; PET-MAD-S 1.6 at about 200 K/ps). The learned PET-MAD-S 1.6 annealed each briefly and kept whichever of 550 or more local disturbances, swaps of unlike atoms among them, lowered it, and r²SCAN relaxed it to about zero stress. Such a glass can still settle further, and a deposited film can be more porous, less pure or crystalline.", "atoms_in_a_cell": {"Al": 30, "C": 40, "Ti": 40}, "in_r²SCAN_without_spin": {"density_g_cm3": 3.9, "one_cell's_rough_bulk_modulus_GPa": 140, "states_at_the_Fermi_level_per_eV_and_atom": 0.38}}, "over_the_voids": {"solution_energy_eV": {"count": 6, "mean": {"r²SCAN": -1.49, "PBEsol": -1.44, "RPBE": -1.32}, "r²SCAN's_range": [-2.38, 0.0], "r²SCAN's_standard_error": 0.43, "methods'_agreement_beyond_0.05_eV": {"on_each_member's_sign": {"agree": 5, "disagree": 0, "too_close_to_tell": 1}, "on_each_pair's_order": {"agree": 13, "disagree": 0, "too_close_to_tell": 2}}}, "barrier_eV": {"count": 6, "mean": {"r²SCAN": 0.76, "PBEsol": 0.79, "RPBE": 0.66}, "r²SCAN's_range": [0.58, 0.92], "r²SCAN's_standard_error": 0.06, "methods'_agreement_beyond_0.05_eV": {"on_each_member's_sign": {"agree": 6, "disagree": 0}, "on_each_pair's_order": {"agree": 7, "disagree": 4, "too_close_to_tell": 4}}}, "top_over_the_element_eV": {"count": 6, "mean": {"r²SCAN": -0.72, "PBEsol": -0.65, "RPBE": -0.66}, "r²SCAN's_range": [-1.73, 0.58], "r²SCAN's_standard_error": 0.42, "methods'_agreement_beyond_0.05_eV": {"on_each_member's_sign": {"agree": 6, "disagree": 0}, "on_each_pair's_order": {"agree": 13, "disagree": 0, "too_close_to_tell": 2}}}}, "voids": [{"cell": 1, "solution_energy_eV": {"r²SCAN": -2.38, "PBEsol": -2.31, "RPBE": -2.12}, "barrier_eV": {"r²SCAN": 0.65}, "top_over_the_element_eV": {"r²SCAN": -1.73, "PBEsol": -1.86, "RPBE": -1.67}, "end_over_start_eV": {"r²SCAN": -0.02, "PBEsol": -0.19, "RPBE": -0.07}, "log10_of_the_hop's_rate_per_s": {"100 °C": {"r²SCAN": 4.1, "PBEsol": 6.9, "RPBE": 6.8, "spread": 2.8}, "400 °C": {"r²SCAN": 8.3, "PBEsol": 9.8, "RPBE": 9.8, "spread": 1.5}}, "in_r²SCAN": {"start's_distance_from_the_void_Å": 2.0, "at_the_start": {"neighbours": {"Al": {"count": 4, "shortest_Å": 2.41, "mean_Å": 2.55}, "C": {"count": 1, "shortest_Å": 2.42, "mean_Å": 2.42}, "Ti": {"count": 5, "shortest_Å": 2.67, "mean_Å": 2.78}}, "charge_e": null, "moment_μB": 0.0, "atoms_near": "Al 2.30 0.62 0.33; C 1.89 -1.50 0.18; Al -0.61 0.70 2.38; Al -1.07 -1.98 1.26; Al -2.63 0.15 0.30; Ti -1.53 0.05 -2.19; Ti 0.30 -2.37 -1.34; Ti -1.06 2.58 0.13; Ti 0.77 2.19 -1.62; Ti 1.33 -1.28 2.22; Al 1.21 0.03 -2.90; C -1.47 2.43 -2.09; C -1.42 -2.08 -2.53; C 2.63 0.38 2.41"}, "host_atoms_displaced_over_1_Å_at_the_start": {"Al": 1}, "rise_in_the_cell's_pressure_on_insertion_GPa": 1.07, "estimated_change_at_a_relaxed_volume_eV": {"solution_energy": -0.03, "barrier": 0.0}, "at_the_top": {"neighbours": {"Al": {"count": 5, "shortest_Å": 2.41, "mean_Å": 2.58}, "Ti": {"count": 4, "shortest_Å": 2.77, "mean_Å": 2.85}}, "charge_e": null, "moment_μB": 0.0, "atoms_near": "Al -2.23 0.87 -0.29; Al -0.38 -2.13 1.22; Al 0.00 1.09 2.25; Al 2.45 0.81 -0.11; Ti -0.77 0.45 -2.62; Ti 1.06 -1.96 -1.71; Ti 2.02 -1.07 1.75; Al -2.01 -1.73 -1.27; Ti -0.38 2.93 -0.24; C 2.74 -1.22 -0.29; C -0.68 -1.72 -2.89; Al -2.46 0.62 2.35; Ti 1.44 2.49 -2.04"}, "moving_most_across_the_top": "the guest", "at_the_end": {"neighbours": {"Al": {"count": 6, "shortest_Å": 2.38, "mean_Å": 2.52}, "Ti": {"count": 3, "shortest_Å": 3.01, "mean_Å": 3.09}}, "charge_e": null, "moment_μB": 0.0}, "jump_Å": 2.44, "neighbours_left_behind": 5, "other_atoms_that_moved_over_1_Å": ["Al 1.7"], "band": [[0.0, 0.0], [0.0, 0.15], [0.1, 0.05], [0.4, 0.3], [0.9, 0.59], [1.3, 0.5], [1.4, 0.17], [1.6, -0.07], [2.1, -0.09], [2.4, -0.23]], "other_bands'_tops_eV": ["0.68", "1.42 (unfinished)", "1.61 (unfinished)"], "moved_with_spin": false, "rise_in_the_cell's_pressure_from_start_to_top_GPa": 0.05}}, {"cell": 1, "took_the_site_of_a_host_atom": "C", "solution_energy_eV": {"PBEsol": -0.19, "RPBE": -0.21}, "barrier_eV": {"r²SCAN": 0.87, "PBEsol": 0.72, "RPBE": 0.67}, "top_over_the_element_eV": {"PBEsol": 0.53, "RPBE": 0.46}, "end_over_start_eV": {"r²SCAN": -0.71, "PBEsol": -0.94, "RPBE": -0.79}, "log10_of_the_hop's_rate_per_s": {"100 °C": {"r²SCAN": 1.2, "PBEsol": 3.2, "RPBE": 3.8, "spread": 2.6}, "400 °C": {"r²SCAN": 6.6, "PBEsol": 7.8, "RPBE": 8.1, "spread": 1.5}}, "host_settled_in_another_run_by_eV": {"r²SCAN": 0.41}, "in_r²SCAN": {"start's_distance_from_the_void_Å": 2.0, "at_the_start": {"neighbours": {"Al": {"count": 3, "shortest_Å": 2.38, "mean_Å": 2.47}, "C": {"count": 1, "shortest_Å": 2.37, "mean_Å": 2.37}, "Ti": {"count": 5, "shortest_Å": 2.53, "mean_Å": 2.79}}, "charge_e": null, "moment_μB": 0.0, "atoms_near": "C -1.43 -1.30 1.37; Al 0.10 -2.37 0.14; Al 1.82 0.15 -1.56; Ti -2.35 -0.12 -0.93; C 1.89 -0.21 1.76; Al -0.34 1.24 -2.31; Ti 1.69 1.81 0.98; Ti -1.39 1.83 1.40; Ti 0.05 -0.80 2.73; Ti -0.30 -1.86 -2.64; C 0.76 -0.20 -3.21; C -0.10 3.23 0.79; C -3.17 1.05 0.47; C 2.87 1.69 -0.82; Al 2.50 -2.29 -1.08; C -2.34 1.43 -2.29"}, "host_atoms_displaced_over_1_Å_at_the_start": {"C": 2}, "rise_in_the_cell's_pressure_on_insertion_GPa": 1.69, "estimated_change_at_a_relaxed_volume_eV": {"solution_energy": 0.0, "barrier": -0.03}, "at_the_top": {"neighbours": {"Al": {"count": 3, "shortest_Å": 2.42, "mean_Å": 2.56}, "C": {"count": 1, "shortest_Å": 2.14, "mean_Å": 2.14}, "Ti": {"count": 4, "shortest_Å": 2.56, "mean_Å": 2.65}}, "charge_e": null, "moment_μB": 0.0, "atoms_near": "C -0.03 1.62 1.39; Al -0.26 -0.22 -2.40; Al 1.14 -1.91 -0.97; Ti 1.76 0.11 1.86; Ti -1.95 -1.69 -0.18; Ti -1.46 0.39 2.21; Ti -0.08 2.66 -0.77; Al -2.62 1.11 -0.13; C -2.27 -0.17 -1.72; C 1.17 2.40 1.28; C 3.14 0.06 0.37; Al 2.45 2.00 -0.12; C 0.21 1.83 -2.66; C -3.05 -0.57 1.10"}, "moving_most_across_the_top": "C, 3.9 Å from the guest", "at_the_end": {"neighbours": {"Al": {"count": 6, "shortest_Å": 2.37, "mean_Å": 2.5}, "C": {"count": 1, "shortest_Å": 2.23, "mean_Å": 2.23}, "Ti": {"count": 3, "shortest_Å": 2.85, "mean_Å": 2.94}}, "charge_e": null, "moment_μB": 0.0}, "jump_Å": 2.35, "neighbours_left_behind": 5, "other_atoms_that_moved_over_1_Å": ["Al 2.2", "C 1.8", "Al 1.5", "Ti 1.4", "Al 1.1"], "band": [[0.0, 0.0], [1.3, 0.29], [1.7, 0.42], [1.7, 0.84], [1.0, 0.67], [1.4, 0.08], [2.4, -0.74]], "other_bands'_tops_eV": ["1.13", "1.13", "1.13 (unfinished)", "1.22 (unfinished)", "1.60 (unfinished)", "1.66 (unfinished)"], "moved_with_spin": false, "rise_in_the_cell's_pressure_from_start_to_top_GPa": 0.4}}, {"cell": 2, "solution_energy_eV": {"r²SCAN": -2.3, "PBEsol": -2.24, "RPBE": -2.01}, "barrier_eV": {"r²SCAN": 0.87, "PBEsol": 1.03, "RPBE": 0.75}, "top_over_the_element_eV": {"r²SCAN": -1.43, "PBEsol": -1.21, "RPBE": -1.26}, "end_over_start_eV": {"r²SCAN": 0.54, "PBEsol": 0.69, "RPBE": 0.41}, "log10_of_the_hop's_rate_per_s": {"100 °C": {"r²SCAN": 1.1, "PBEsol": -1.0, "RPBE": 2.8, "spread": 3.8}, "400 °C": {"r²SCAN": 6.6, "PBEsol": 5.4, "RPBE": 7.5, "spread": 2.1}}, "in_r²SCAN": {"start's_distance_from_the_void_Å": 0.4, "at_the_start": {"neighbours": {"Al": {"count": 6, "shortest_Å": 2.42, "mean_Å": 2.59}, "Ti": {"count": 3, "shortest_Å": 2.68, "mean_Å": 2.81}}, "charge_e": null, "moment_μB": 0.0, "atoms_near": "Al -2.14 0.93 -0.65; Al 0.36 -1.82 1.66; Al 0.49 -2.12 -1.23; Al -0.59 0.63 2.37; Al -2.01 -1.65 -0.18; Ti 1.99 0.33 -1.75; Ti 0.81 2.67 0.66; Ti 2.22 0.53 1.79; C 2.49 1.56 -0.05; Al -0.30 2.30 -1.92; Al 2.75 -1.97 0.15; Al -1.49 0.27 -3.22"}, "host_atoms_displaced_over_1_Å_at_the_start": {}, "rise_in_the_cell's_pressure_on_insertion_GPa": 0.59, "estimated_change_at_a_relaxed_volume_eV": {"solution_energy": -0.02, "barrier": -0.06}, "at_the_top": {"neighbours": {"Al": {"count": 6, "shortest_Å": 2.4, "mean_Å": 2.52}, "Ti": {"count": 2, "shortest_Å": 2.66, "mean_Å": 2.86}}, "charge_e": null, "moment_μB": 0.0, "atoms_near": "Al -1.36 1.34 -1.45; Al 0.62 -2.21 0.86; Al -0.23 0.67 2.37; Al -1.78 -1.12 1.51; Al -1.78 -1.44 -1.23; Al 0.78 -1.57 -1.96; Ti 2.50 0.61 0.68; Ti 1.17 2.80 -0.41; C 2.92 1.72 -1.09; Al -1.73 2.96 1.10"}, "moving_most_across_the_top": "Al, 2.5 Å from the guest", "at_the_end": {"neighbours": {"Al": {"count": 6, "shortest_Å": 2.52, "mean_Å": 2.64}, "Ti": {"count": 3, "shortest_Å": 2.69, "mean_Å": 2.79}}, "charge_e": null, "moment_μB": 0.0}, "jump_Å": 2.26, "neighbours_left_behind": 4, "other_atoms_that_moved_over_1_Å": ["Al 2.3"], "band": [[0.0, 0.0], [0.1, 0.12], [0.2, 0.1], [0.5, 0.44], [0.8, 0.75], [1.1, 0.91], [1.4, 0.84], [1.7, 0.75], [2.0, 0.61], [2.1, 0.53], [2.3]], "other_bands'_tops_eV": ["1.58", "1.37 (to no well)", "1.12 (unfinished)", "1.31 (unfinished)", "1.37 (unfinished)"], "proposed_paths_that_gave_no_band": 1, "moved_with_spin": false, "rise_in_the_cell's_pressure_from_start_to_top_GPa": 0.81}}, {"cell": 2, "solution_energy_eV": {"r²SCAN": -1.73, "PBEsol": -1.58, "RPBE": -1.51}, "barrier_eV": {"r²SCAN": 0.69, "PBEsol": 0.8, "RPBE": 0.63}, "top_over_the_element_eV": {"r²SCAN": -1.03, "PBEsol": -0.78, "RPBE": -0.88}, "end_over_start_eV": {"r²SCAN": -0.15, "PBEsol": -0.16, "RPBE": -0.14}, "log10_of_the_hop's_rate_per_s": {"100 °C": {"r²SCAN": 3.5, "PBEsol": 2.1, "RPBE": 4.4, "spread": 2.3}, "400 °C": {"r²SCAN": 8.0, "PBEsol": 7.2, "RPBE": 8.4, "spread": 1.2}}, "in_r²SCAN": {"start's_distance_from_the_void_Å": 0.9, "at_the_start": {"neighbours": {"Al": {"count": 4, "shortest_Å": 2.33, "mean_Å": 2.56}, "C": {"count": 1, "shortest_Å": 2.22, "mean_Å": 2.22}, "Ti": {"count": 6, "shortest_Å": 2.54, "mean_Å": 2.87}}, "charge_e": null, "moment_μB": 0.0, "atoms_near": "C -0.15 -2.19 0.32; Al -0.01 2.03 1.15; Al 0.07 1.64 -1.82; Ti 0.31 -1.43 -2.08; Al 2.36 0.38 -0.92; Ti -0.29 -1.25 2.28; Ti -2.51 0.80 1.22; Al 2.07 0.34 2.01; Ti -2.26 0.32 -1.85; Ti -2.29 -2.09 0.23; Ti 2.01 -2.28 0.69; C 0.38 -3.04 -0.71; C -1.75 -1.94 -2.23; C -2.47 -1.15 2.14; C 1.77 -1.52 2.63; C -3.54 -0.10 -0.36"}, "host_atoms_displaced_over_1_Å_at_the_start": {}, "rise_in_the_cell's_pressure_on_insertion_GPa": 1.4, "estimated_change_at_a_relaxed_volume_eV": {"solution_energy": -0.07, "barrier": -0.01}, "at_the_top": {"neighbours": {"Al": {"count": 4, "shortest_Å": 2.34, "mean_Å": 2.44}, "C": {"count": 1, "shortest_Å": 2.5, "mean_Å": 2.5}, "Ti": {"count": 3, "shortest_Å": 2.66, "mean_Å": 2.79}}, "charge_e": null, "moment_μB": 0.0, "atoms_near": "Al -0.98 1.72 1.25; Al 1.82 0.48 -1.50; Al -0.93 1.35 -1.84; C -1.02 -2.27 0.27; Al 1.17 0.21 2.25; Ti -0.69 -1.53 -2.07; Ti -1.20 -1.39 2.14; Ti 1.07 -2.59 0.70; Al 0.75 2.91 -0.61; C 0.85 -1.75 2.60; C -0.68 -3.20 -0.74; Al 2.90 1.76 0.73; Ti 3.43 -0.87 0.34"}, "moving_most_across_the_top": "the guest", "at_the_end": {"neighbours": {"Al": {"count": 8, "shortest_Å": 2.65, "mean_Å": 2.75}, "Ti": {"count": 3, "shortest_Å": 2.73, "mean_Å": 2.92}}, "charge_e": null, "moment_μB": 0.0}, "jump_Å": 2.33, "neighbours_left_behind": 5, "other_atoms_that_moved_over_1_Å": ["Al 2.7", "Al 2.2"], "band": [[0.0, 0.0], [0.3, 0.18], [1.0, 0.63], [1.4, 0.43], [1.7, 0.3], [1.8, 0.28], [1.9, 0.26], [2.0, 0.15], [2.2, -0.04], [2.3, -0.1]], "other_bands'_tops_eV": ["0.63", "1.07", "1.07", "1.38", "1.05 (unfinished)"], "moved_with_spin": false, "rise_in_the_cell's_pressure_from_start_to_top_GPa": 0.06}}, {"cell": 3, "solution_energy_eV": {"r²SCAN": -2.18, "PBEsol": -2.1, "RPBE": -2.0}, "barrier_eV": {"r²SCAN": 0.92, "PBEsol": 0.91, "RPBE": 0.82}, "top_over_the_element_eV": {"r²SCAN": -1.26, "PBEsol": -1.19, "RPBE": -1.19}, "end_over_start_eV": {"r²SCAN": 0.39, "PBEsol": 0.59}, "log10_of_the_hop's_rate_per_s": {"100 °C": {"r²SCAN": 0.5, "PBEsol": 0.6, "RPBE": 1.9, "spread": 1.4}, "400 °C": {"r²SCAN": 6.3, "PBEsol": 6.4, "RPBE": 7.0, "spread": 0.7}}, "in_r²SCAN": {"start's_distance_from_the_void_Å": 1.8, "at_the_start": {"neighbours": {"Al": {"count": 6, "shortest_Å": 2.4, "mean_Å": 2.53}, "C": {"count": 1, "shortest_Å": 2.17, "mean_Å": 2.17}, "Ti": {"count": 1, "shortest_Å": 2.85, "mean_Å": 2.85}}, "charge_e": null, "moment_μB": 0.0, "atoms_near": "C -0.19 1.96 0.90; Al 0.42 -2.36 0.05; Al -0.61 -0.58 2.33; Al 2.16 1.16 0.49; Al -1.68 0.46 -1.82; Al 1.90 -0.65 -1.65; Al -2.37 -1.23 0.23; Ti -2.20 1.44 1.11; C 0.92 2.81 1.03; C 1.02 0.54 -3.00; C -3.28 0.37 -0.59; C 1.47 -2.82 -1.62"}, "host_atoms_displaced_over_1_Å_at_the_start": {}, "rise_in_the_cell's_pressure_on_insertion_GPa": 0.84, "estimated_change_at_a_relaxed_volume_eV": {"solution_energy": -0.02, "barrier": -0.03}, "at_the_top": {"neighbours": {"Al": {"count": 7, "shortest_Å": 2.33, "mean_Å": 2.58}}, "charge_e": -3.76, "volume_Å³": 34.7, "moment_μB": 0.0, "atoms_near": "Al -0.42 -1.92 -1.26; Al 1.44 1.92 0.02; Al -1.58 -0.14 1.83; Al 1.22 0.20 -2.24; Al 0.40 -2.20 1.46; Al 2.62 -0.50 0.40; C -0.94 2.55 0.29; Al 0.86 0.76 2.72; Al -3.04 -0.81 -0.41; C 2.67 1.13 1.63; Al -2.30 1.02 -2.39; Ti -2.86 1.91 0.49; C 0.13 3.45 0.43"}, "moving_most_across_the_top": "the guest", "at_the_end": {"neighbours": {"Al": {"count": 8, "shortest_Å": 2.46, "mean_Å": 2.61}, "Ti": {"count": 1, "shortest_Å": 2.8, "mean_Å": 2.8}}, "charge_e": null, "moment_μB": 0.0}, "jump_Å": 2.95, "neighbours_left_behind": 5, "other_atoms_that_moved_over_1_Å": ["Al 1.4"], "band": [[0.0, 0.0], [0.1, 0.18], [0.3, 0.31], [1.1, 0.94], [1.8, 0.57], [2.0, 0.63], [2.1, 0.72], [2.6, 0.23], [2.2, 0.7], [2.4, 0.67], [3.0, 0.41]], "band's_warnings": ["neb_end_point"], "other_bands'_tops_eV": ["0.94", "0.95", "2.10 (unfinished)", "2.10 (unfinished)"], "moved_with_spin": false, "rise_in_the_cell's_pressure_from_start_to_top_GPa": 0.47}}, {"cell": 3, "solution_energy_eV": {"r²SCAN": 0.0, "PBEsol": -0.2, "RPBE": -0.04}, "barrier_eV": {"r²SCAN": 0.58, "PBEsol": 0.81, "RPBE": 0.63}, "top_over_the_element_eV": {"r²SCAN": 0.58, "PBEsol": 0.62, "RPBE": 0.59}, "end_over_start_eV": {"r²SCAN": -0.6, "PBEsol": -0.21, "RPBE": -0.5}, "log10_of_the_hop's_rate_per_s": {"100 °C": {"r²SCAN": 5.0, "PBEsol": 1.9, "RPBE": 4.3, "spread": 3.1}, "400 °C": {"r²SCAN": 8.8, "PBEsol": 7.1, "RPBE": 8.4, "spread": 1.7}}, "in_r²SCAN": {"start's_distance_from_the_void_Å": 0.6, "at_the_start": {"neighbours": {"Al": {"count": 4, "shortest_Å": 2.52, "mean_Å": 2.63}, "C": {"count": 2, "shortest_Å": 2.03, "mean_Å": 2.08}, "Ti": {"count": 4, "shortest_Å": 2.46, "mean_Å": 2.64}}, "charge_e": null, "moment_μB": 0.0, "atoms_near": "C -1.22 0.14 -1.61; C -0.15 -0.20 2.12; Ti 0.05 2.02 1.41; Al 1.78 -0.06 1.79; Ti -0.68 -2.15 1.17; Al 2.29 -0.31 -1.21; Al -2.34 -1.15 -0.63; Al -2.07 1.70 -0.49; Ti 0.01 -1.58 -2.24; Ti 0.22 1.37 -2.43; C -1.32 -0.55 2.88; Al 1.76 -2.68 -0.34; C 1.37 -0.20 -3.07; Al 2.34 2.49 -0.81"}, "host_atoms_displaced_over_1_Å_at_the_start": {}, "rise_in_the_cell's_pressure_on_insertion_GPa": 2.2, "estimated_change_at_a_relaxed_volume_eV": {"solution_energy": -0.15, "barrier": 0.07}, "at_the_top": {"neighbours": {"Al": {"count": 4, "shortest_Å": 2.27, "mean_Å": 2.55}, "C": {"count": 1, "shortest_Å": 2.55, "mean_Å": 2.55}, "Ti": {"count": 6, "shortest_Å": 2.55, "mean_Å": 2.97}}, "charge_e": null, "moment_μB": 0.0, "atoms_near": "Al 1.07 -1.18 -1.62; Al 0.09 -0.41 2.28; C -2.35 0.11 -0.97; Ti -1.36 1.75 1.27; Al 0.84 2.41 -0.65; Ti -1.25 1.34 -2.20; Ti -1.50 -1.60 -1.91; C -0.11 -0.26 -2.92; Al 0.27 -2.95 -0.08; C -1.90 -0.15 2.29; Ti 2.33 -1.51 1.42; Ti 2.10 1.52 1.83; Ti -2.07 -2.03 1.34; Al 3.10 0.56 -0.79; C 0.03 2.11 2.69"}, "moving_most_across_the_top": "the guest", "at_the_end": {"neighbours": {"Al": {"count": 5, "shortest_Å": 2.35, "mean_Å": 2.61}, "Ti": {"count": 5, "shortest_Å": 2.56, "mean_Å": 2.83}}, "charge_e": null, "moment_μB": 0.0}, "jump_Å": 2.96, "neighbours_left_behind": 6, "other_atoms_that_moved_over_1_Å": ["Al 1.4"], "band": [[0.0, 0.0], [0.6, 0.09], [0.9, 0.1], [1.1, 0.27], [1.5], [2.1, -0.03], [2.4, -0.23], [2.5, -0.32], [2.8, -0.46], [3.0, -0.55]], "other_bands'_tops_eV": ["0.45", "0.53", "0.62", "0.60 (unfinished)", "0.94 (unfinished)"], "moved_with_spin": false, "rise_in_the_cell's_pressure_from_start_to_top_GPa": -0.56}}], "run_times": ["a search for paths on the learned potential PET-MAD-S 1.6 (111 atoms): 2,574 s on 16 vCPUs (AMD EPYC).", "r²SCAN relaxations and elastic bands in our DFT code, for a guest in a void, 13 runs (111 atoms): 643 to 2,437 s each on 16 vCPUs (AMD EPYC 9755, Intel Xeon, Intel Xeon 6975P-C).", "searches for saddles and their ends with a learned potential, and not DFT, 6 runs (111 atoms): 74 to 134 s each on one shared H100.", "searches for lower electronic states, and single points in r²SCAN, PBEsol and RPBE, in our DFT code, 5 runs (111 atoms): 1,512 to 3,713 s each on 16 vCPUs (AMD EPYC 9755, Intel Xeon).", "a search for paths on the learned potential PET-MAD-S 1.6 (111 atoms): 2,746 s on 4 vCPUs (AMD EPYC).", "searches for lower electronic states, and single points in r²SCAN, PBEsol and RPBE, in our DFT code (111 atoms): 99 s on one H100.", "r²SCAN relaxation of an element's crystal in our DFT code (1 atoms): 10 s on 8 vCPUs (AMD EPYC).", "PBEsol relaxation of an element's crystal in our DFT code (1 atoms): 7 s on 8 vCPUs (AMD EPYC).", "RPBE relaxation of an element's crystal in our DFT code (1 atoms): 7 s on 8 vCPUs (AMD EPYC).", "searches for lower electronic states, and single points in r²SCAN, PBEsol and RPBE, in our DFT code, 3 runs (110 atoms): 26 to 31 s each on one H200."]}